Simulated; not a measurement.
{"formula": "PbSn(AsO4)2", "space_group": "C2/m", "property": "relaxed structure and formation energy", "method": {"name": "r²SCAN", "program": "dft", "known_error": "On oxides and halides in our tests, it missed measured formation enthalpies by 0.07 eV per atom and volumes by 1% on average. Its competing phases and elements may have used any of our builds. Put on one zero, their energies agreed within 0.13 meV per atom in nine of ten, but about one magnetic run in fifty ended in another state."}, "notes": ["A learned potential took the relaxation's first steps, and DFT finished it. No distortion of lower symmetry was looked for, except any that an order of spins or orbitals brings, so the crystal may be unstable against one.", "The values with spin–orbit coupling rest on a further run, with no atom moved. All the others leave it out. In our tests on four compounds of Pb, formation energies lay 0.12 eV per atom below measured enthalpies on average without the coupling, and 0.03 below with it.", "The hull is built from a list of measured and predicted phases of these elements, in the same method. Most of those were relaxed by a learned potential and then loosely by DFT, which in a few left the potential's cell as it was.", "Without spin–orbit coupling, which lowers free atoms of Tl, Pb, Bi and Po, the cohesive energy is too high.", "A label such as O1 counts that element's sites, in the structure's order.", "Through its 6 O, Pb shares edges with 2 Sn, and corners with 6 As. Through its 6 O, Sn shares edges with 2 Pb, and corners with 6 As. Through its 4 O, As shares corners with 3 Pb and 3 Sn.", "Our list of phases has no other structure of this formula, so none was compared.", "The gap in r²SCAN is typically 20 to 30% too narrow, by our tests.", "With spin–orbit coupling a gap in r²SCAN is usually too narrow, so it needn't be nearer the real one than the gap without."], "structure": {"cell": {"a": 8.224, "b": 5.535, "c": 7.641, "beta": 93.08}, "sites": [["Pb", "2a", 0, 0, 0], ["Sn", "2c", 0, 0, 0.5], ["As", "4i", 0.3691, 0, 0.7176], ["O", "4i", 0.244, 0, 0.5359], ["O", "4i", 0.2976, 0, 0.9158], ["O", "8j", 0.0109, 0.2487, 0.2985]], "relaxed_in": "r²SCAN", "before_relaxation": {"source": "a calculated one, made by putting other elements into a structure from the Materials Project or the Crystallography Open Database and relaxing it with the learned potential PET-OMat", "space_group": "C2/m", "cell": {"a": 8.441, "b": 5.626, "c": 7.739, "beta": 91.89}, "sites": [["Pb", "2a", 0, 0, 0], ["Sn", "2c", 0, 0, 0.5], ["As", "4i", 0.3627, 0, 0.7169], ["O", "4i", 0.241, 0, 0.5348], ["O", "4i", 0.2898, 0, 0.9169], ["O", "8j", 0.0166, 0.2484, 0.2977]]}}, "values": {"formation_energy_eV_per_atom": -1.503, "energy_above_hull_meV_per_atom": 9, "cohesive_energy_eV_per_atom": 4.38, "band_gap_eV": 3.53, "gap_is_direct": false, "least_direct_gap_eV": 3.63, "density_g_per_cm3": 5.77, "volume_Å3_per_atom": 14.47, "magnetic_order": "none", "formation_energy_with_spin_orbit_eV_per_atom": -1.469, "band_gap_with_spin_orbit_eV": 3.43, "least_direct_gap_with_spin_orbit_eV": 3.54, "dimensions_of_bonding": 3, "is_polar": false, "nearest_neighbours_Å": {"As–O": 1.65, "Sn–O": 2.01, "Pb–O": 2.56}, "neighbours": {"Pb": "6 O (2 at 2.56 and 4 at 2.66 Å)", "Sn": "6 O (2 at 2.01 and 4 at 2.07 Å) [SnO₆ octahedron, angles 83 to 97°]", "As": "4 O (1 at 1.65, 1 at 1.68 and 2 at 1.71 Å) [AsO₄ tetrahedron, angles 106 to 122°]", "O1": "1 As at 1.68 Å and 1 Sn at 2.01 Å (As–O–Sn 132°)", "O2": "1 As at 1.65 Å and 1 Pb at 2.56 Å (As–O–Pb 128°)", "O3": "1 As at 1.71 Å, 1 Sn at 2.07 Å (As–O–Sn 130°) and 1 Pb at 2.66 Å"}, "shortest_distances_of_other_pairs_Å": {"Pb–Sn": 3.82}, "lowest_mixture_of_other_formulas": [{"formula": "PbAs2O6", "space_group": "P-31m", "share_of_atoms": 0.75, "formation_energy_eV_per_atom": -1.393, "structure_is_from": "the Materials Project"}, {"formula": "SnO2", "space_group": "P4_2/mnm", "share_of_atoms": 0.25, "formation_energy_eV_per_atom": -1.869, "structure_is_from": "the Materials Project"}], "energy_above_that_mixture_meV_per_atom": 9}, "notes_on_the_results": {"notes": ["The formation energy is relative to fcc Pb, grey Sn, black As (not its usual form) and O₂ molecules.", "No moments survive from a start with parallel spins.", "The band gap is indirect, from the zone-boundary point k = (0.5, 0.5, −0.5) to the zone-boundary point k = (0, 0, 0.5). The least direct gap lies at the zone-boundary point k = (0, 0, 0.5). Here k is in the reciprocal axes of the conventional cell."]}, "run_times": {"relaxation_and_ground_state": ["The learned potential PET-MAD, first guess at the structure, which DFT may not use (12 atoms): 14 s on 4 vCPUs (Intel Xeon).", "r²SCAN single point, 3 runs (12 atoms): from 7 s (48 k-points) to 19 s (63 k-points, spin-polarised) on 4 vCPUs (Intel Xeon), summing to 44 s.", "r²SCAN relaxation (12 atoms, 63 k-points, 6 steps): 24 s on 4 vCPUs (Intel Xeon).", "r²SCAN single point with band energies (12 atoms, 63 k-points, bands at 117 k-points): 5 s on 16 vCPUs (AMD EPYC).", "r²SCAN single point with band energies, 2 runs (12 atoms, 63 k-points): 14 s (bands at 37 k-points) and 18 s (bands at 30 k-points) on 4 vCPUs (Intel Xeon).", "r²SCAN+SOC single point with band energies, 2 runs (12 atoms, 48 k-points): 5 s (with a search for the band edges over many further k-points) and 10 s (bands at 12 k-points) on 16 vCPUs.", "Together these used 13 vCPU-minutes."]}}